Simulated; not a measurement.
{"formula": "Rb2AgAuBr6", "space_group": "I4/mmm", "property": "band gap", "method": {"name": "HSE06, without phonons or spin–orbit coupling, but for the values that name the coupling", "program": "dft", "known_error": "In our one test on a compound with trivalent Cu, Ag or Au, the mixed-valent AgO, HSE06's gap was a few tenths of an eV narrower than the measured one, though it often overstates other metals' gaps between d levels."}, "notes": ["HSE06's band edges were sought on its k-mesh, at points where the ground state's bands lie at or near their edges, and where its own levels pointed to a narrower gap. So a place that symmetry doesn't fix is usually taken from those bands, and is only rough.", "The change that spin–orbit coupling makes to the gap is from HSE06 made self-consistent with it.", "Coordinates of k are in the reciprocal axes of the conventional cell."], "values": {"band_gap_eV": 0.7, "gap_type": "indirect", "valence_top_at": "near k = (0.3, 0, 0.02)", "conduction_bottom_at": "near k = (0.5, 0, 0.06)", "least_direct_gap_eV": 0.83, "least_direct_gap_at": "near k = (0.43, 0, 0)", "band_gap_with_spin_orbit_eV": 0.73, "least_direct_gap_with_spin_orbit_eV": 0.86}, "structure": {"cell": {"a": 7.508, "c": 11.313}, "sites": [["Rb", "4d", 0, 0.5, 0.25], ["Ag", "2a", 0, 0, 0], ["Au", "2b", 0, 0, 0.5], ["Br", "4e", 0, 0, 0.2236], ["Br", "8h", 0.2657, 0.2657, 0]], "relaxed_in": "r²SCAN+rVV10", "starting_structure": "a calculated one from the Alexandria database"}, "ground_state": {"method": "r²SCAN+rVV10", "program": "dft", "energy_above_hull_meV_per_atom": 0, "band_gap_eV": 0.3, "band_gap_with_spin_orbit_eV": 0.31, "magnetic_order": "none"}, "notes_on_the_results": {"notes": ["At their nearest, the two edges' k-points lie 0.16 Å⁻¹ apart.", "The coupling changes the ground state's gap by at most a third, and on average narrows its direct gaps by under a third of the least one, so the bands are taken not to be inverted by it.", "In hindsight, the test on AgO probably shows no error of HSE06's."]}, "run_times": {"this_property": ["HSE06 single point with band energies, 2 runs (10 atoms, bands at 5 k-points): 17 s (3×3×3 k-mesh) and 28 s (75 k-points) on 16 vCPUs (AMD EPYC).", "HSE06 single point, 2 runs (10 atoms): 12 s (3×3×3 k-mesh) and 20 s (75 k-points) on 16 vCPUs (AMD EPYC).", "HSE06+SOC single point with band energies (10 atoms, 75 k-points, bands at 4 k-points): 4.0 min on 32 vCPUs (Intel Xeon).", "Together these used 2.4 vCPU-hours."]}}